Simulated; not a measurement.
{"step": "IrH(PF3)* → Ir(PF3)* + H*", "face": "IrAl(110)", "about": "Part of a network of reactions for the thermal atomic layer deposition of IrAl on itself. The slab was cut from the crystal at rev-vdW-DF2's lattice (a = 3.006 Å), and is 6.5 Å thick, with its lowest 50% of atoms held and Al and Ir outermost. In rev-vdW-DF2 it had the lowest surface energy, by only 1 to 3%, of 8 endings of 5 low-index faces that aren't polar, each in its smallest cell, at chemical potentials midway between those of the film's equilibria with its two neighbouring solids. In rev-vdW-DF2's tests of this slab with Cl, CO and an adatom, a finer k-mesh than the energies' moved an energy of adsorption by up to 0.04 eV (2.2%), a wider cell (where the site was the same) by 0.02 eV (1.0%), and more held layers by 0.08 eV (4.1%), where the percentages are of those energies' mean size.", "method": "Plane-wave PAW DFT in our DFT code. rev-vdW-DF2 made the structures and vibrations, from starts that learned potentials proposed, and r²SCAN+rVV10, optB88-vdW and RPBE are single points on those structures. optB88-vdW is close kin to rev-vdW-DF2, so their agreement shows little, and RPBE has no dispersion, so it binds large fragments too weakly. A star marks what is adsorbed. Each fragment is alone in its cell on a clean face, where a film that grows is crowded and rough. Energies are electronic, with no zero-point energy unless they say so. The slab is Al32Ir32, with its lowest 32 atoms held, in a cell of 1.02 nm² by 25 Å, with a dipole correction. Its k-mesh is 2×2 shifted for structures and 3×3 for energies, which are extrapolated from a Gaussian smearing of 0.2 eV. Each energy had a search for lower electronic states. rev-vdW-DF2's also tested for a magnet, and the other methods have spin only where it found one. Wavenumbers are with the slab held still, so by the reduced mass the stretch of a bond to one of its atoms is too low, by up to about half where that atom is much the lighter. Reactants and products are each at their lowest found, and apart, from runs that aren't among those timed here. Atoms count as bonded within 1.22 times the sum of their covalent radii plus 0.1 Å, and hollows of different stacking aren't told apart.", "search": "The learned potential PET-MAD began 18 scans and 40 guesses with the bonds half made, and refined the lowest, which it also tried at 24 other places. Another learned potential climbed from 32 copies of the lowest tops. DFT tried 2 of the lowest paths, and a lower one may exist. Moves between sites and conformers are taken to be faster than the step. One calculator jumped between all these structures, which is the likely cause of any warning on its trajectory's energy.", "known_errors": ["Against 15 barriers of small molecules on Ru, Rh, Ir and NiAl, derived from measurements (three are those of functionals that match molecular beams, one of them RPBE), the mean absolute error was 0.41 eV (46% of the mean size) in rev-vdW-DF2, 0.50 (55%) in r²SCAN+rVV10, 0.35 (39%) in optB88-vdW and 0.16 (18%) in RPBE. On average rev-vdW-DF2 put the 7 from the gas 0.56 eV (77%) too low, the 5 splittings on the surface 0.29 eV (31%) too low and the 3 recombinations 0.28 eV (22%) too high. In rev-vdW-DF2, 29 differences between them of over 0.2 eV (0.87 on average) were 58% off, and 86% had the right sign. So rev-vdW-DF2 missed our pass mark (0.2 eV and 25%, with differences under 50% off and 85% right in sign). RPBE met it. Trends between faces are barely tested. No measured case had a halogen, a precursor or a large ligand, or was on Mo or a silicide.", "In all 26 whole reactions that were checked against tabulated enthalpies (of metal halides, carbonyls and RuO₄), all four methods put the way from the gaseous precursor to the film too far uphill, by a mean 1.6 to 1.9 eV a molecule (47% to 57% of the mean size). Their spread doesn't show this error, and how it's shared among the steps is unknown.", "A random 162 steps were searched again on PET-MAD alone, about three times as hard and from another seed. In rev-vdW-DF2 its top was over 0.1 eV lower (about 14% of a typical barrier) in 24, and that much higher in 11. Only 10 of the lower ones were converged saddles that lead to the products, and those were at most 0.5 eV lower.", "As a test of the program alone, VASP made r²SCAN+rVV10 single points on the same structures for 1099 steps of smaller fragments without spin. Its barriers differed from our DFT code's by a mean 0.004 eV (0.6% of their mean size), and by at most 0.03."], "outcome": "The top is a saddle that was converged on DFT's forces, with a negative curvature along its mode. DFT relaxations from its two sides gave the structures before and after it. Those could stop at 0.05 eV/Å, so either may be a shelf and no true minimum.", "top_above_the_reactants_eV": {"rev-vdW-DF2": 0.42, "r²SCAN+rVV10": 0.43, "optB88-vdW": 0.44, "RPBE": 0.39, "range": "0.05 eV, 12% of their mean size (0.02 eV without RPBE)"}, "reaction_energy_eV": {"rev-vdW-DF2": 0.2, "r²SCAN+rVV10": 0.23, "optB88-vdW": 0.19, "RPBE": 0.16, "range": "0.07 eV, 36% of their mean size (0.04 eV without RPBE)", "signs": "agree"}, "rates": {"about": "By transition-state theory, at kT/h over the highest in free energy of the top and the two sides, with no tunnelling, diffusion or count of equivalent paths. Where two fragments meet, a constant is per site, and is to be multiplied by both coverages. The adsorbate's atoms vibrate harmonically on a rigid slab, with imaginary modes and those under 50 cm⁻¹ raised to that, which understates the entropy of what is loosely bound.", "°C": [200, 300, 400], "forward": {"rev-vdW-DF2_zero_point_change_to_the_top_eV": -0.07, "rev-vdW-DF2_prefactor_over_the_top_at_300_°C_per_s": "1.3e+13", "log10_rate_constant_per_s": {"rev-vdW-DF2": [9.3, 10.0, 10.6], "r²SCAN+rVV10": [9.2, 9.9, 10.5], "optB88-vdW": [9.1, 9.9, 10.4], "RPBE": [9.6, 10.3, 10.8], "range": [0.5, 0.4, 0.4], "range_without_RPBE": [0.2, 0.1, 0.2]}}, "backward": {"rev-vdW-DF2_zero_point_change_to_the_top_eV": -0.05, "rev-vdW-DF2_prefactor_over_the_top_at_300_°C_per_s": "3.9e+12", "log10_rate_constant_per_s": {"rev-vdW-DF2": [10.8, 11.1, 11.3], "r²SCAN+rVV10": [10.9, 11.2, 11.4], "optB88-vdW": [10.4, 10.8, 11.1], "RPBE": [10.6, 11.0, 11.3], "range": [0.5, 0.4, 0.3], "range_without_RPBE": [0.5, 0.4, 0.3]}}}, "in_rev-vdW-DF2": {"apart": {"IrH(PF3)*": "Ir to 2 Al and 2 Ir; H to 1 Ir", "Ir(PF3)*": "Ir to 2 Al and 2 Ir", "H*": "H to 1 Ir"}, "along_the_path": {"before": {"eV_against_the_top_on_the_structures_mesh": -0.49, "parting_Ir1–H6_Å": 1.88, "bonded": "Ir to 2 Al and 2 Ir; H to 1 Ir"}, "top": {"eV_against_the_top_on_the_structures_mesh": 0.0, "parting_Ir1–H6_Å": 2.75, "bonded": "Ir to 2 Al and 2 Ir; H to 1 Ir"}, "after": {"eV_against_the_top_on_the_structures_mesh": -0.01, "parting_Ir1–H6_Å": 2.84, "bonded": "Ir to 2 Al and 2 Ir; H to 2 Ir"}}, "at_the_top": {"bonds_to_the_slab_Å": {"Ir1–Al(s)": [2.38, 2.38], "Ir1–Ir(s)": [2.7, 2.85], "H6–Ir(s)": [1.72]}, "own_bonds_Å": {"Ir1–P3": 2.17, "F2–P3": 1.58, "P3–F4": 1.59, "P3–F5": 1.58}, "bader_charge_e": -1.2, "bader_charges_e": {"Ir1": -1.03, "F2": -0.81, "P3": 2.41, "F4": -0.79, "F5": -0.81, "H6": -0.17}, "work_function_eV": {"clean": 5.22, "with_it": 5.46}, "d_band_centre_of_the_bonded_atoms_when_clean_eV": -1.69, "largest_move_of_a_slab_atom_Å": 0.24, "wavenumbers_cm-1": "419i 31 36 45 83 113 120 202 214 251 338 348 357 501 802 808 819 1482", "structure_Å": "Ir1 0.00 0.00 1.61; F2 -2.86 0.50 3.14; P3 -1.33 0.91 3.05; F4 -0.99 0.70 4.59; F5 -1.54 2.48 3.12; H6 2.66 -0.28 1.00; Al(s) 0.86 1.45 -0.07; Al(s) -1.04 -1.37 -0.04; Ir(s) -1.81 1.25 -0.21; Ir(s) 1.71 -1.16 -0.13"}}, "run_times": ["a search for a fragment's poses with the learned potential PET-MAD (70 atoms): 405 s on 16 vCPUs (AMD EPYC).", "a search for a step's saddles with the learned potential PET-MAD (70 atoms): 759 s on 16 vCPUs (AMD EPYC).", "rev-vdW-DF2 search for a saddle and its ends in our DFT code, with the learned potential PET-MAD choosing the steps (70 atoms): 366 s on 16 vCPUs (AMD EPYC).", "rev-vdW-DF2 relaxation of a slab in our DFT code (64 atoms): 18 s on 16 vCPUs (AMD EPYC).", "rev-vdW-DF2 single point on a slab in our DFT code, with a search for lower electronic states, 3 runs (64 to 70 atoms): 13 to 354 s each on 16 vCPUs (AMD EPYC, Intel Xeon).", "r²SCAN+rVV10 single point on a slab in our DFT code, with a search for lower electronic states, 2 runs (64 to 70 atoms): 79 to 110 s each on 16 vCPUs (AMD EPYC).", "optB88-vdW single point on a slab in our DFT code, with a search for lower electronic states, 2 runs (64 to 70 atoms): 30 to 33 s each on 16 vCPUs (AMD EPYC).", "RPBE single point on a slab in our DFT code, with a search for lower electronic states, 2 runs (64 to 70 atoms): 19 to 31 s each on 16 vCPUs (AMD EPYC, Intel Xeon).", "searches for saddles and their ends with a learned potential, and not DFT (70 atoms): 20 s on one shared H100.", "rev-vdW-DF2 force constants of an adsorbate by finite differences in our DFT code (70 atoms): 747 s on 16 vCPUs (AMD EPYC)."]}